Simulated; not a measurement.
{"step": "CH3CH2OH* → CH2CH2OH* + H*", "covered_by": "CO*, 8 in the cell, or 7.8 a nm²", "face": "Ir(111)", "about": "Part of a network of reactions for the thermal atomic layer deposition of Ir on itself. The slab was cut from the crystal at rev-vdW-DF2's lattice (a = 3.859 Å), and is 11.1 Å thick, with its lowest 67% of atoms held. In rev-vdW-DF2's tests of this slab with Cl, CO and an adatom, a finer k-mesh than the energies' moved an energy of adsorption by up to 0.02 eV (1.0%), a wider cell (where the site was the same) by 0.05 eV (2.3%), and more held layers by 0.06 eV (2.9%), where the percentages are of those energies' mean size.", "method": "Plane-wave PAW DFT in our DFT code. rev-vdW-DF2 made the structures and vibrations, from starts that learned potentials proposed, and r²SCAN+rVV10, optB88-vdW and RPBE are single points on those structures. optB88-vdW is close kin to rev-vdW-DF2, so their agreement shows little. RPBE has no dispersion, so it binds large fragments too weakly, to the slab and to each other. A star marks what is adsorbed. Energies are electronic, with no zero-point energy unless they say so. PET-MAD ran with D3 dispersion. The slab is Ir96, with its lowest 64 atoms held, in a cell of 1.03 nm² by 27.5 Å, with a dipole correction. Its k-mesh is 2×2 shifted for structures and 3×3 shifted for energies, which are extrapolated from a Gaussian smearing of 0.2 eV. Each energy had a search for lower electronic states. rev-vdW-DF2's also tested for a magnet, and the other methods have spin only where it found one. In a bond or a structure the slab's atoms are marked (s) and the layer's (l), and z is from the slab's highest atom under the layer alone. Atoms count as bonded within 1.22 times the sum of their covalent radii plus 0.1 Å, and hollows of different stacking aren't told apart. Wavenumbers are with the slab held still, so by the reduced mass the stretch of a bond to one of its atoms is too low, by up to about half where that atom is much the lighter. The layer is held still too, so the stretch of a heavy atom's bond to one of its light atoms can be several times too low. The layer's copies are spectators, and whatever the equation names is added to them. Every structure has that same count, which stay whole on the slab but are arranged anew, and its energy is taken against the layer alone, as its own search arranged it, which needn't be the lowest way. What is added can squeeze the spectators into the rest of a small cell, which can cost more than on a wide face at this coverage. Only a metal atom that is added, bare or in a complex, may bond to spectators, and not if one of its ligands is their like. Any other bond to one counts as another species, and so as another step. Whether such a layer would form, or last at a process's temperature, isn't tested here. Each reactant and product is at its lowest found, in a cell of its own with the whole layer.", "the_layer_alone_in_rev-vdW-DF2": {"copies_by_their_bonds": {"C to 1 Ir": 8}}, "search": "The learned potential PET-MAD began 18 scans and 40 guesses with the bonds half made, tried tops in 64 further arrangements of the spectators, and refined the lowest. DFT tried 3 of its lowest paths, and a lower one may exist. Moves between sites, of the spectators too, are taken to be faster than the step.", "known_errors": ["Against 15 barriers of small molecules on Ru, Rh, Ir and NiAl, derived from measurements (three are those of functionals that match molecular beams, one of them RPBE), the mean absolute error was 0.41 eV (46% of the mean size) in rev-vdW-DF2, 0.50 (55%) in r²SCAN+rVV10, 0.35 (39%) in optB88-vdW and 0.16 (18%) in RPBE. On average rev-vdW-DF2 put the 7 from the gas 0.56 eV (77%) too low, the 5 splittings on the surface 0.29 eV (31%) too low and the 3 recombinations 0.28 eV (22%) too high. In rev-vdW-DF2, 29 differences between them of over 0.2 eV (0.87 on average) were 58% off, and 86% had the right sign. So rev-vdW-DF2 missed our pass mark (0.2 eV and 25%, with differences under 50% off and 85% right in sign). RPBE met it. Trends between faces are barely tested. No measured case had a halogen, a precursor or a large ligand, or was on Mo or a silicide.", "That check is of clean faces. Among spectators only two values were checked, water's binding among O on Ru and CO's barrier to burning among O on Rh (with 0.44 of a layer, against the measured 0.5), and the mean absolute error was 0.18 eV (20% of the mean size) in rev-vdW-DF2, 0.33 (37%) in r²SCAN+rVV10, 0.18 (21%) in optB88-vdW and 0.27 (30%) in RPBE. These are too few for a pass.", "A lower arrangement may exist. A fragment that is no step's reactant has seldom had such a start.", "Of 161 random states and tops on covered faces, a search twice as long from another seed found one lower by over 0.1 eV for 29 (18%), by 1.12 eV at most, and only a higher one for 25. It found one for 1 of the 2 that had none.", "In 14 random cases with no spin in the narrower cells, VASP's r²SCAN+rVV10 gave the saddles' heights over their two ends within 0.008 eV of this program's on average (1.0% of their mean size), and 0.04 eV at worst."], "outcome": "The top is a saddle that was converged on DFT's forces, with a negative curvature along its mode. DFT relaxations from its two sides gave the structures before and after it. Those could stop at 0.05 eV/Å, so either may be a shelf and no true minimum.", "top_above_the_reactants_eV": {"covered": {"rev-vdW-DF2": 1.19, "r²SCAN+rVV10": 1.1, "optB88-vdW": 1.32, "RPBE": 1.71, "range": "0.61 eV, 46% of their mean size (0.22 eV without RPBE)"}, "clean": {"rev-vdW-DF2": 0.63, "r²SCAN+rVV10": 0.55, "optB88-vdW": 0.74, "RPBE": 0.9}}, "top_above_the_free_molecule_eV": {"covered": {"rev-vdW-DF2": 0.64, "r²SCAN+rVV10": 0.3, "optB88-vdW": 0.68, "RPBE": 2.37, "range": "2.07 eV, 208% of their mean size (0.38 eV without RPBE)", "signs": "agree"}, "clean": {"rev-vdW-DF2": -0.16, "r²SCAN+rVV10": -0.45, "optB88-vdW": -0.08, "RPBE": 0.93}}, "top_above_the_products_eV": {"covered": {"rev-vdW-DF2": 0.82, "r²SCAN+rVV10": 0.88, "optB88-vdW": 0.84, "RPBE": 0.71, "range": "0.17 eV, 21% of their mean size (0.06 eV without RPBE)"}, "clean": {"rev-vdW-DF2": 0.86, "r²SCAN+rVV10": 0.91, "optB88-vdW": 0.91, "RPBE": 0.83}}, "reaction_energy_eV": {"covered": {"rev-vdW-DF2": 0.37, "r²SCAN+rVV10": 0.22, "optB88-vdW": 0.48, "RPBE": 1.0, "range": "0.78 eV, 151% of their mean size (0.26 eV without RPBE)", "signs": "agree"}, "clean": {"rev-vdW-DF2": -0.23, "r²SCAN+rVV10": -0.36, "optB88-vdW": -0.16, "RPBE": 0.07}}, "rise_of_the_top_from_the_clean_face_eV": {"rev-vdW-DF2": 0.8, "r²SCAN+rVV10": 0.75, "optB88-vdW": 0.77, "RPBE": 1.44, "range": "0.69 eV, 73% of their mean size (0.05 eV without RPBE)", "signs": "agree"}, "rates": {"about": "By transition-state theory, at kT/h over the highest in free energy of the top and the two sides, with no tunnelling, diffusion or count of equivalent paths. Where two fragments meet, a constant is per site, and is to be multiplied by both coverages. The adsorbate's atoms vibrate harmonically on a rigid slab, with imaginary modes and those under 50 cm⁻¹ raised to that, which understates the entropy of what is loosely bound. They leave out the layer's own vibrations and the entropy of its arrangements.", "°C": [200, 300, 400], "forward": {"rev-vdW-DF2_zero_point_change_to_the_top_eV": -0.12, "rev-vdW-DF2_prefactor_over_the_top_at_300_°C_per_s": "6.1e+11", "log10_rate_constant_per_s": {"rev-vdW-DF2": [0.4, 2.4, 3.8], "r²SCAN+rVV10": [1.3, 3.2, 4.5], "optB88-vdW": [-1.0, 1.3, 2.8], "RPBE": [-5.2, -2.2, -0.1], "range": [6.5, 5.4, 4.6], "range_without_RPBE": [2.3, 1.9, 1.7]}}, "backward": {"rev-vdW-DF2_zero_point_change_to_the_top_eV": -0.05, "rev-vdW-DF2_prefactor_over_the_top_at_300_°C_per_s": "1.4e+13", "log10_rate_constant_per_s": {"rev-vdW-DF2": [4.9, 6.4, 7.4], "r²SCAN+rVV10": [4.2, 5.8, 7.0], "optB88-vdW": [4.6, 6.2, 7.3], "RPBE": [6.0, 7.3, 8.2], "range": [1.8, 1.5, 1.2], "range_without_RPBE": [0.7, 0.6, 0.4]}}, "from_the_gas": {"about": "Of an ideal gas that is trapped at every collision, and then either leaves or takes this step, on 15 sites a nm². It assumes a free way to where the path begins, which may be a ready hole in the layer, so the real chance may be orders of magnitude lower.", "collisions_per_site_and_s_at_10_Pa": [12000.0, 11000.0, 10000.0], "log10_chance_per_collision_if_the_way_in_is_free": {"rev-vdW-DF2": [-11.7, -10.5, -9.6], "r²SCAN+rVV10": [-8.0, -7.5, -7.1], "optB88-vdW": [-12.1, -10.9, -10.0], "RPBE": [-30.1, -25.7, -22.6], "range": [22.1, 18.2, 15.5], "range_without_RPBE": [4.1, 3.4, 2.9]}}}, "in_rev-vdW-DF2": {"apart": {"CH3CH2OH*": "O to 1 Ir", "CH2CH2OH*": "C to 1 Ir; O to 1 Ir", "H*": "H to 1 Ir"}, "along_the_path": {"before": {"eV_against_the_top_on_the_structures_mesh": -0.91, "parting_C1–H4_Å": 1.1, "bonded": "O to 1 Ir"}, "top": {"eV_against_the_top_on_the_structures_mesh": 0.0, "parting_C1–H4_Å": 1.5, "bonded": "C to 1 Ir; H to 1 Ir; O to 1 Ir"}, "after": {"eV_against_the_top_on_the_structures_mesh": -0.46, "parting_C1–H4_Å": 2.28, "bonded": "C to 1 Ir; H to 3 Ir; O to 1 Ir"}}, "at_the_top": {"bonds_to_the_slab_Å": {"C1–Ir(s)": [2.32], "H4–Ir(s)": [1.64], "O8–Ir(s)": [2.29]}, "own_bonds_Å": {"C1–H2": 1.1, "C1–H3": 1.1, "C1–C5": 1.5, "C5–H6": 1.1, "C5–H7": 1.1, "C5–O8": 1.45, "O8–H9": 0.98}, "bader_charge_e": 0.16, "bader_charges_e": {"C1": -0.12, "H2": 0.06, "H3": 0.05, "H4": 0.06, "C5": 0.46, "H6": 0.05, "H7": 0.04, "O8": -1.04, "H9": 0.58}, "work_function_eV": {"the_layer_alone": 6.23, "with_it": 5.49}, "wavenumbers_cm-1": "827i 132 147 208 234 272 353 429 504 534 753 909 936 1040 1136 1165 1221 1259 1374 1392 1421 1939 2916 2944 2967 3020 3611", "to_the_nearest_spectators_Å": ["H9–C(l) 2.36", "O8–C(l) 2.71", "H3–O(l) 2.78"], "structure_Å": "C1 0.00 0.00 2.19; H2 -0.60 -0.66 2.85; H3 1.04 -0.35 2.26; H4 -0.74 -0.88 1.22; C5 -0.13 1.40 2.71; H6 0.09 1.42 3.79; H7 -1.13 1.83 2.54; O8 0.88 2.22 2.06; H9 0.92 3.08 2.51; Ir(s) -0.41 0.07 -0.09; Ir(s) 0.89 2.44 -0.22; C(l) -0.73 4.60 1.78; C(l) 3.54 2.66 1.80; O(l) 2.86 -2.35 2.91"}}, "notes": ["In RPBE the reactant lies above the free molecule at this structure, so barriers and rates from that state mean little there."], "run_times": ["a search for a fragment's layers with the learned potential PET-MAD (136 atoms): 3,047 s on 16 vCPUs (AMD EPYC).", "anneals by molecular dynamics, and relaxations with a learned potential, and not DFT (112 atoms): 83 s on one shared H100.", "relaxations with a learned potential, and not DFT (112 atoms): 2 s on one shared H100.", "rev-vdW-DF2 relaxation of a slab in our DFT code, 5 runs (112 atoms): 79 to 127 s each on 16 vCPUs (AMD EPYC, Intel Xeon).", "rev-vdW-DF2 single point on a slab in our DFT code, with a search for lower electronic states, 3 runs (112 to 121 atoms): 47 to 559 s each on 16 vCPUs (AMD EPYC).", "a search for a fragment's poses with the learned potential PET-MAD (105 atoms): 680 s on 16 vCPUs (AMD EPYC).", "a search for a step's saddles with the learned potential PET-MAD, 2 runs (105 to 121 atoms): 1,143 to 1,450 s each on 16 vCPUs (AMD EPYC, Intel Xeon).", "a search for a fragment's poses among spectators with the learned potential PET-MAD (121 atoms): 579 s on 16 vCPUs (Intel Xeon).", "rev-vdW-DF2 search for a saddle and its ends in our DFT code, with the learned potential PET-MAD choosing the steps (121 atoms): 2,152 s on 16 vCPUs (Intel Xeon).", "r²SCAN+rVV10 single point on a slab in our DFT code, with a search for lower electronic states, 2 runs (112 to 121 atoms): 358 to 533 s each on 16 vCPUs (AMD EPYC, Intel Xeon).", "optB88-vdW single point on a slab in our DFT code, with a search for lower electronic states, 2 runs (112 to 121 atoms): 72 to 101 s each on 16 vCPUs (AMD EPYC).", "RPBE single point on a slab in our DFT code, with a search for lower electronic states, 2 runs (112 to 121 atoms): 49 to 135 s each on 16 vCPUs (AMD EPYC, Intel Xeon).", "rev-vdW-DF2 force constants of an adsorbate by finite differences in our DFT code, 2 runs (121 atoms): 931 to 1,430 s each on 16 vCPUs (Intel Xeon)."]}